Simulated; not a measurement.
{"series": "Ions by the loss of I from MoOₙI2, in the gas", "what_changes": "the number of O ligands, n", "about": "These values are gathered from the members' own records, and the series may have further members that aren't given here. A pair of members is compared in the methods that have both. The methods disagree on it if two put it in opposite orders, each by more than any stated margin, and it's otherwise too close to tell if one is within that margin. Signs are counted likewise. A percentage is null where the mean size is within the margin. Agreement between methods doesn't show that they're right.", "quantities": [{"quantity": "the threshold at 0 K of dissociative attachment, with the electron on what is lost, in eV", "methods_and_checks": ["A threshold is the least energy that an electron has to bring for the parts at rest, with no barrier or resonance calculated, and a negative one means that the step gives out energy. Single points in PySCF, in a triple-zeta basis with diffuse functions (quadruple zeta for CCSD(T)), on ωB97X-D3(BJ) structures, with a shared spin–orbit shift and, unless the value is vertical, zero-point energy. A member may never have been made. Each ion has the lowest form that any start reached. Other isomers weren't searched for, and may lie lower. Thresholds of attachment aren't checked against measurements."], "members": [{"member": "e⁻ + MoI2 → MoI + I⁻", "ωB97M-V": -0.47, "PBE0-D3(BJ)": -0.39, "r²SCAN-D4": -0.38, "B2GP-PLYP-D3(BJ)": -0.25, "CCSD(T)": -0.4}, {"member": "e⁻ + MoOI2 → MoOI + I⁻", "ωB97M-V": 0.1, "PBE0-D3(BJ)": 0.18, "r²SCAN-D4": 0.16, "B2GP-PLYP-D3(BJ)": 0.39, "CCSD(T)": 0.15}, {"member": "e⁻ + MoO2I2 → MoO2I + I⁻", "ωB97M-V": -0.27, "PBE0-D3(BJ)": -0.04, "r²SCAN-D4": 0.03, "B2GP-PLYP-D3(BJ)": 0.29, "CCSD(T)": -0.07}], "agreement": {"margin": 0.05, "all methods": {"on_each_member's_sign": {"agree": 2, "disagree": 1}, "on_each_pair's_order": {"agree": 3, "disagree": 0}}, "PBE0-D3(BJ) against ωB97M-V": {"on_each_member's_sign": {"agree": 2, "disagree": 0, "too_close_to_tell": 1}, "on_each_pair's_order": {"agree": 3, "disagree": 0}, "mean_difference": 0.13, "mean_absolute_difference_as_percent_of_the_mean_size": 46.4, "mean_absolute_difference_in_changes_between_members_as_percent_of_their_mean_size": 26.3}, "r²SCAN-D4 against ωB97M-V": {"on_each_member's_sign": {"agree": 2, "disagree": 0, "too_close_to_tell": 1}, "on_each_pair's_order": {"agree": 3, "disagree": 0}, "mean_difference": 0.15, "mean_absolute_difference_as_percent_of_the_mean_size": 53.6, "mean_absolute_difference_in_changes_between_members_as_percent_of_their_mean_size": 42.1}, "B2GP-PLYP-D3(BJ) against ωB97M-V": {"on_each_member's_sign": {"agree": 2, "disagree": 1}, "on_each_pair's_order": {"agree": 3, "disagree": 0}, "mean_difference": 0.357, "mean_absolute_difference_as_percent_of_the_mean_size": 127.4, "mean_absolute_difference_in_changes_between_members_as_percent_of_their_mean_size": 59.6}, "CCSD(T) against ωB97M-V": {"on_each_member's_sign": {"agree": 3, "disagree": 0}, "on_each_pair's_order": {"agree": 3, "disagree": 0}, "mean_difference": 0.107, "mean_absolute_difference_as_percent_of_the_mean_size": 38.1, "mean_absolute_difference_in_changes_between_members_as_percent_of_their_mean_size": 26.3}}}, {"quantity": "the threshold at 0 K of dissociative ionisation, in eV", "methods_and_checks": ["A threshold is the least energy that an electron has to bring for the parts at rest, with no barrier or resonance calculated, and a negative one means that the step gives out energy. Single points in PySCF, in a triple-zeta basis with diffuse functions (quadruple zeta for CCSD(T)), on ωB97X-D3(BJ) structures, with a shared spin–orbit shift and, unless the value is vertical, zero-point energy. A member may never have been made. Each ion has the lowest form that any start reached. Other isomers weren't searched for, and may lie lower. The check that follows covers only the members that are marked as within it. On 16 measured thresholds of dissociative ionisation (of halomethanes, three hydrides and three carbonyls), ωB97M-V is off by a mean of 0.25 eV (2.1%), which passes the limit of 3% that was set beforehand, as do its trends."], "members": [{"member": "e⁻ + MoI2 → MoI⁺ + I + 2 e⁻", "note": "The spin–orbit shift, which is only rough for a transition metal's ions, is 0.47 eV for this value.", "ωB97M-V": 10.31, "PBE0-D3(BJ)": 10.41, "r²SCAN-D4": 10.45, "B2GP-PLYP-D3(BJ)": 10.42, "CCSD(T)": 10.32}, {"member": "e⁻ + MoO2I2 → MoO2I⁺ + I + 2 e⁻", "ωB97M-V": 11.78, "PBE0-D3(BJ)": 11.9, "r²SCAN-D4": 11.89, "B2GP-PLYP-D3(BJ)": 11.86, "CCSD(T)": 11.78}], "agreement": {"margin": 0.05, "all methods": {"on_each_member's_sign": {"agree": 2, "disagree": 0}, "on_each_pair's_order": {"agree": 1, "disagree": 0}}, "PBE0-D3(BJ) against ωB97M-V": {"on_each_member's_sign": {"agree": 2, "disagree": 0}, "on_each_pair's_order": {"agree": 1, "disagree": 0}, "mean_difference": 0.11, "mean_absolute_difference_as_percent_of_the_mean_size": 1.0, "mean_absolute_difference_in_changes_between_members_as_percent_of_their_mean_size": 1.4}, "r²SCAN-D4 against ωB97M-V": {"on_each_member's_sign": {"agree": 2, "disagree": 0}, "on_each_pair's_order": {"agree": 1, "disagree": 0}, "mean_difference": 0.125, "mean_absolute_difference_as_percent_of_the_mean_size": 1.1, "mean_absolute_difference_in_changes_between_members_as_percent_of_their_mean_size": 2.0}, "B2GP-PLYP-D3(BJ) against ωB97M-V": {"on_each_member's_sign": {"agree": 2, "disagree": 0}, "on_each_pair's_order": {"agree": 1, "disagree": 0}, "mean_difference": 0.095, "mean_absolute_difference_as_percent_of_the_mean_size": 0.9, "mean_absolute_difference_in_changes_between_members_as_percent_of_their_mean_size": 2.0}, "CCSD(T) against ωB97M-V": {"on_each_member's_sign": {"agree": 2, "disagree": 0}, "on_each_pair's_order": {"agree": 1, "disagree": 0}, "mean_difference": 0.005, "mean_absolute_difference_as_percent_of_the_mean_size": 0.0, "mean_absolute_difference_in_changes_between_members_as_percent_of_their_mean_size": 0.7}}}, {"quantity": "the threshold at 0 K of dissociative attachment, with the electron on what remains, in eV", "methods_and_checks": ["A threshold is the least energy that an electron has to bring for the parts at rest, with no barrier or resonance calculated, and a negative one means that the step gives out energy. Single points in PySCF, in a triple-zeta basis with diffuse functions (quadruple zeta for CCSD(T)), on ωB97X-D3(BJ) structures, with a shared spin–orbit shift and, unless the value is vertical, zero-point energy. A member may never have been made. Each ion has the lowest form that any start reached. Other isomers weren't searched for, and may lie lower. Thresholds of attachment aren't checked against measurements."], "members": [{"member": "e⁻ + MoI2 → MoI⁻ + I", "ωB97M-V": 1.07, "PBE0-D3(BJ)": 1.17, "r²SCAN-D4": 1.17, "B2GP-PLYP-D3(BJ)": 1.34, "CCSD(T)": 1.05}, {"member": "e⁻ + MoO2I2 → MoO2I⁻ + I", "note": "ωB97M-V is 0.42 eV from CCSD(T) for this value, so the main value is unsure.", "ωB97M-V": -0.15, "PBE0-D3(BJ)": 0.25, "r²SCAN-D4": 0.51, "B2GP-PLYP-D3(BJ)": 0.75, "CCSD(T)": 0.27}], "agreement": {"margin": 0.05, "all methods": {"on_each_member's_sign": {"agree": 1, "disagree": 1}, "on_each_pair's_order": {"agree": 1, "disagree": 0}}, "PBE0-D3(BJ) against ωB97M-V": {"on_each_member's_sign": {"agree": 1, "disagree": 1}, "on_each_pair's_order": {"agree": 1, "disagree": 0}, "mean_difference": 0.25, "mean_absolute_difference_as_percent_of_the_mean_size": 41.0, "mean_absolute_difference_in_changes_between_members_as_percent_of_their_mean_size": 24.6}, "r²SCAN-D4 against ωB97M-V": {"on_each_member's_sign": {"agree": 1, "disagree": 1}, "on_each_pair's_order": {"agree": 1, "disagree": 0}, "mean_difference": 0.38, "mean_absolute_difference_as_percent_of_the_mean_size": 62.3, "mean_absolute_difference_in_changes_between_members_as_percent_of_their_mean_size": 45.9}, "B2GP-PLYP-D3(BJ) against ωB97M-V": {"on_each_member's_sign": {"agree": 1, "disagree": 1}, "on_each_pair's_order": {"agree": 1, "disagree": 0}, "mean_difference": 0.585, "mean_absolute_difference_as_percent_of_the_mean_size": 95.9, "mean_absolute_difference_in_changes_between_members_as_percent_of_their_mean_size": 51.6}, "CCSD(T) against ωB97M-V": {"on_each_member's_sign": {"agree": 1, "disagree": 1}, "on_each_pair's_order": {"agree": 1, "disagree": 0}, "mean_difference": 0.2, "mean_absolute_difference_as_percent_of_the_mean_size": 36.1, "mean_absolute_difference_in_changes_between_members_as_percent_of_their_mean_size": 36.1}}}]}